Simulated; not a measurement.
{"formula": "Y6CrGe2S14", "space_group": "P1", "property": "surface energy and band edges", "of": {"face": "(0 0 1)", "terminations": ["half a plane of S, with S at 0.42 Å, S at 0.85 Å and Y at 1.35 Å beneath it as cut", "half a plane of S, with S at 0.47 Å, Y at 0.97 Å, GeS at 1.23 Å, S at 1.84 Å, Y at 2.18 Å, YS at 2.84 Å, 2 S at 3.22 Å and Cr at 4.10 Å beneath it as cut"]}, "method": {"name": "r²SCAN on a slab", "program": "dft"}, "notes": ["The cut leaves half of one plane on each side, and a face that ends in a whole plane can have very different values.", "The cut breaks 13.1 Y–S (2.80 to 3.06 Å) and 0.9 Ge–S (2.22 Å) bonds per nm², for the two new faces together.", "The slab's two sides differ, so its energy and stress are their means, and any pair of numbers is in the order of the terminations.", "The slab is bare and stoichiometric. A learned potential (PET-OMat) chose its cut.", "The remaining notes are on the crystal's structure and ground state.", "r²SCAN can choose the wrong magnetic order, or give one to a crystal that really has none."], "caution": "Some of these results are doubtful; see the notes after them.", "structure": {"cell": {"a": 5.897, "b": 9.684, "c": 9.783, "alpha": 60.57, "beta": 89.49, "gamma": 89.98}, "sites": [["Y", "1a", 0, 0, 0], ["Y", "1a", 0.0007, 0.5028, 0.9211], ["Y", "1a", 0.492, 0.6438, 0.1419], ["Y", "1a", 0.4914, 0.7239, 0.5634], ["Y", "1a", 0.4941, 0.2177, 0.64], ["Y", "1a", 0.9953, 0.0859, 0.414], ["Cr", "1a", 0.8036, 0.865, 0.7743], ["Ge", "1a", 0.4229, 0.1938, 0.1124], ["Ge", "1a", 0.9138, 0.5305, 0.4463], ["S", "1a", 0.0387, 0.1076, 0.6816], ["S", "1a", 0.0411, 0.7663, 0.6316], ["S", "1a", 0.0559, 0.7067, 0.0396], ["S", "1a", 0.2629, 0.9568, 0.2553], ["S", "1a", 0.2636, 0.3434, 0.1999], ["S", "1a", 0.2673, 0.2852, 0.8769], ["S", "1a", 0.2864, 0.5266, 0.4508], ["S", "1a", 0.5565, 0.0167, 0.52], ["S", "1a", 0.5723, 0.9601, 0.923], ["S", "1a", 0.5731, 0.6222, 0.8788], ["S", "1a", 0.7563, 0.3838, 0.3554], ["S", "1a", 0.756, 0.7674, 0.3046], ["S", "1a", 0.7545, 0.4383, 0.6818], ["S", "1a", 0.7948, 0.1974, 0.1097]], "relaxed_in": "r²SCAN", "starting_structure": "a calculated one from the Materials Project", "slab": {"atoms": 138, "thickness_A": 25.6, "surface_cell": {"a": 11.34, "b": 11.34, "gamma": 117.3}}}, "values": {"mean_surface_energy_J_per_m2": null, "ionisation_energy_eV": null, "electron_affinity_eV": null}, "ground_state": {"method": "r²SCAN", "program": "dft", "energy_above_hull_meV_per_atom": 16, "magnetic_order": "antiferromagnetic"}, "notes_on_the_results": {"notes": ["As cut, the slab has an electric field inside, from a polar cut or from charge that passes between its sides, and it wasn't relaxed. Another termination of this face needn't have one. Such a field tilts a slab's levels, and makes its energy depend on its thickness. So its figures are unreliable, and none is given as a value.", "The remaining notes are on the crystal's structure and ground state.", "Without a U, the gap in r²SCAN of a compound with moments on an open d shell can be several times too narrow."], "on_the_method": {"known_error": "None applies, since it gives no value."}}, "run_times": {"this_property": ["The learned potential PET-OMat, first guess at the structure, which DFT may not use (46 atoms): 11 s on 4 vCPUs (Intel Xeon).", "The learned potential PET-OMat, screening and relaxations of candidate slabs, 5 runs: from 77 s (at most 96 atoms, 1 face) to 4.7 min (at most 200 atoms, 6 faces) on 16 vCPUs (AMD EPYC), summing to 13 min.", "r²SCAN single point, 25 runs (spin-polarised): from 40 s (46 atoms, 36 k-points) to 11 min (138 atoms, 9 k-points, cell with vacuum) on 16 vCPUs, summing to 1.7 h.", "r²SCAN single point, 5 runs (138 atoms, spin-polarised, cell with vacuum): from 7.9 min (25 k-points) to 23 min (24 k-points) on 32 vCPUs, summing to 74 min.", "r²SCAN relaxation in a fixed cell, 6 runs (spin-polarised, cell with vacuum): from 1.9 min (92 atoms, 4 k-points, 7 steps) to 11 min (138 atoms, 6 k-points, 9 steps) on 16 vCPUs, summing to 34 min.", "r²SCAN single point with band energies, 5 runs (spin-polarised): from 18 s (46 atoms, 12 k-points, bands at 1 k-point) to 12 min (138 atoms, 9 k-points, bands at 14 k-points, cell with vacuum) on 16 vCPUs, summing to 32 min.", "HSE06 single point with band energies (46 atoms, 8 k-points, bands at 4 k-points, spin-polarised): 2.6 min on 32 vCPUs (AMD EPYC).", "HSE06 single point, 3 runs (92 atoms, 4 k-points, spin-polarised, cell with vacuum): 11 to 13 min each on 16 vCPUs, summing to 35 min.", "Together these used 99 vCPU-hours.", "These runs were for 8 cuts of its faces together."]}}